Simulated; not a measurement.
{"material": "amorphous SiO₂/largely crystalline HfO₂ with an oxide layer of 75% Ba and 25% Dy", "family": "dipole layers between amorphous silica and largely crystalline hafnia", "design": {"dopant": "Ba", "codopant": "Dy", "share": 25}, "added_cations_1e14_per_cm2": {"Ba": 5.44, "Dy": 1.81}, "method": "Learned potentials made this structure. NEP89 quenched the two films, and PET-MAD relaxed them, and then, with every mass set to 25 u, melted the middle of the stack at 5000 K, held it at 3200 K for 4.5 ps, cooled it to 1400 K in 9 ps and then to 100 K, and relaxed it. r²SCAN in our DFT code at 500 eV (PAW, Γ point, dipole correction) then relaxed it for up to 12 steps, towards 0.12 eV/Å. Atoms tagged 0 stayed where the potentials put them, and those tagged 2 moved as one body. The undoped stacks' and crystalline oxides' values were calculated beforehand in our DFT code, with the same PAW files. A threshold shift is the vacuum step of a blank, which is the same stack with a layer of HfO₂, less this stack's. The learned potential is poor for open 4f shells, so it melted Y in place of Dy, and only the DFT relaxation tells the two apart. There Dy is trivalent, with its 4f electrons held in the core, so their levels are left out of the gap.", "check_against_measurements": "This method missed its check: for six elements, differences between mean shifts were 0.32 V off, where 0.25 was allowed and predicting no change gives 0.44. That supports a large change's direction, and not its size. The other quantities are unchecked. No measured shift was compared for Ba. Measured with Dy alone, in other stacks: about −0.25 V from a 1 nm cap, of which an unknown share reached the interface (Van Elshocht et al., Journal of Vacuum Science and Technology B 27, 209, 2009).", "limits": "There is no silicon channel, gate metal or fixed charge, and the layer was put at the interface by hand. The potentials have no explicit long-range electrostatics. PET-MAD's energies favour large dipoles more than r²SCAN's do, so it probably exaggerates differences between layers. The slab's free faces can set its gap. The melt's height is fixed by an assumed volume for each oxide, which the added thickness mostly repeats.", "note": "This is one small glass. Its step scatters from glass to glass by 0.6 to 1.2 V, depending on the layer, so only the mean of many is a prediction. A state's shares are as our DFT code divides it among the atoms, and another division would give other shares.", "caution": "Some of these results are doubtful; see the notes after them.", "zero_of_the_shifts": "The blank only adds HfO₂ to HfO₂, which should shift nothing, yet its vacuum step lies 0.26 ± 0.05 V from that of the stack with no layer, for an unknown cause. So the zero of these shifts is unsure by about that much, and those from the blank were mostly more negative than the measured ones.", "threshold_shift_of_all_cells_V": {"mean": -1.202, "standard_error": 0.08, "cells": 128, "mean_from_the_stack_with_no_layer": -0.937}, "r2SCAN": {"vacuum_step_hafnia_less_silica_eV": -1.213, "slab_gap_eV": 3.874, "highest_filled_state_shares": {"O": 0.95, "Si": 0.01, "Hf": 0.03, "Dy": 0.0, "Ba": 0.01}, "lowest_empty_state_shares": {"O": 0.41, "Si": 0.0, "Hf": 0.59, "Dy": 0.0, "Ba": 0.0}, "threshold_shift_V": -0.406, "largest_force_left_eV_per_angstrom": 1.359, "dopants": {"Ba": {"effective_coordination_number": 6.29, "oxygen_bond_angstrom": 2.735, "share_of_its_oxygens_on_Si": 0.79, "share_of_its_oxygens_on_Hf": 0.43}, "Dy": {"effective_coordination_number": 5.05, "oxygen_bond_angstrom": 2.267, "share_of_its_oxygens_on_Si": 0.64, "share_of_its_oxygens_on_Hf": 0.45}}, "Si_O_Si_bridges": 39, "oxygens_on_one_Si": 18, "O_O_bonds": 0}, "structure_from_the_learned_potentials": {"cell_angstrom": [10.5, 10.5, 30.0], "elements": "O O O O O O Si Si O Si Si O Si Si O O O Si O O O O O Si O Si O O O O O O Si O O Si Si Si O Si O O O O Si O O O Si O O Si Si Si O Si O O O Si O Si O O O Si O O O Si O O O Hf O Hf O O Hf O O O O O Hf Hf O O O O O O Hf O Hf O O O O Hf O O O O O O Hf Hf Hf Hf O O Hf O O O Hf Hf O O O Hf O O O Hf Hf Hf O Hf O O O Hf Hf O O Hf O O O O O Hf Dy Ba Ba O O O O O Ba Ba O O Dy Ba Ba O O", "tags": "01001011010111000000111110000110010111011001010100001110001000111111111121122112221212221211211211112221111212112222212221212222212112111211211111111111111111111", "positions_angstrom": [[6.141, 8.973, 7.635], [2.186, 5.195, 16.235], [9.391, 1.949, 9.395], [10.166, 5.298, 6.589], [0.882, 7.717, 10.182], [6.963, 2.756, 8.748], [8.344, 3.222, 9.514], [6.179, 8.791, 12.916], [1.742, 6.793, 5.817], [4.295, 8.711, 10.852], [8.683, 5.002, 7.195], [8.852, 0.234, 11.475], [2.742, 5.717, 17.64], [1.185, 0.099, 17.253], [5.403, 3.307, 6.79], [3.148, 7.397, 7.994], [1.824, 9.548, 8.318], [3.17, 6.574, 6.589], [3.683, 3.306, 8.768], [4.172, 9.455, 9.384], [5.802, 9.134, 11.4], [9.602, 0.159, 13.982], [9.318, 6.347, 11.196], [3.416, 3.556, 10.391], [4.442, 7.116, 10.499], [0.199, 6.823, 6.339], [8.494, 9.266, 6.911], [4.538, 7.1, 5.861], [6.724, 8.22, 5.34], [3.564, 2.388, 11.549], [1.18, 6.217, 12.289], [7.877, 6.436, 6.974], [0.592, 8.653, 8.905], [1.918, 4.192, 10.599], [10.077, 9.801, 9.389], [9.027, 0.398, 9.865], [0.146, 7.221, 11.52], [5.66, 9.95, 15.54], [7.638, 0.006, 9.149], [8.086, 5.349, 11.593], [5.53, 9.908, 13.9], [3.407, 5.007, 6.841], [8.854, 4.558, 8.769], [0.037, 3.798, 12.615], [5.357, 8.448, 6.278], [3.412, 4.37, 18.386], [4.016, 9.436, 6.62], [4.954, 3.409, 13.798], [8.147, 7.855, 6.129], [7.968, 3.675, 6.51], [6.979, 1.038, 6.802], [7.304, 10.127, 7.623], [3.576, 2.888, 13.159], [5.317, 5.816, 10.229], [5.868, 7.346, 13.531], [4.506, 4.257, 7.756], [0.11, 7.644, 7.741], [5.345, 5.358, 8.67], [6.599, 8.704, 16.105], [3.329, 9.028, 8.069], [9.567, 7.525, 5.361], [6.842, 2.643, 7.138], [8.109, 3.752, 11.045], [7.834, 8.839, 13.099], [3.226, 8.918, 12.007], [9.17, 9.754, 12.765], [4.548, 4.589, 10.955], [1.574, 9.142, 16.634], [6.803, 5.986, 10.824], [1.3, 4.557, 12.08], [10.293, 8.565, 12.412], [2.832, 1.868, 14.143], [10.407, 3.578, 24.658], [3.641, 9.155, 18.073], [7.431, 7.703, 20.494], [10.405, 10.268, 23.133], [5.156, 9.15, 22.846], [6.778, 5.218, 21.058], [5.443, 7.129, 20.62], [5.155, 6.428, 22.646], [5.156, 3.898, 22.836], [6.904, 3.579, 24.656], [6.469, 2.539, 20.653], [8.655, 9.153, 22.84], [5.109, 0.899, 20.423], [6.906, 5.017, 23.126], [10.408, 6.384, 24.598], [10.403, 1.135, 24.61], [1.568, 5.907, 18.867], [1.655, 9.148, 22.841], [10.068, 7.67, 20.194], [3.444, 5.043, 21.005], [1.655, 7.676, 24.23], [3.35, 0.013, 20.986], [5.313, 4.087, 19.826], [8.656, 3.903, 22.844], [8.524, 6.255, 18.407], [2.455, 0.543, 18.204], [8.577, 3.411, 16.207], [6.862, 7.53, 17.843], [5.163, 1.177, 22.649], [8.656, 6.43, 22.644], [3.403, 8.824, 24.66], [6.825, 10.27, 21.036], [4.912, 0.329, 18.603], [6.262, 0.918, 15.796], [7.714, 4.461, 17.568], [1.656, 2.429, 24.235], [8.781, 5.998, 20.421], [5.155, 7.677, 24.233], [0.15, 5.176, 20.999], [3.503, 7.121, 17.447], [10.408, 5.015, 23.127], [3.406, 6.382, 24.602], [1.66, 6.425, 22.644], [10.404, 8.825, 24.657], [3.406, 10.262, 23.132], [8.57, 9.458, 20.196], [6.905, 6.385, 24.601], [6.906, 8.826, 24.659], [8.657, 1.183, 22.649], [1.496, 0.344, 20.136], [1.658, 3.896, 22.84], [6.846, 5.952, 16.443], [3.407, 3.576, 24.657], [3.407, 5.014, 23.127], [8.655, 7.68, 24.228], [5.157, 2.431, 24.231], [3.408, 1.134, 24.601], [8.422, 2.358, 20.654], [1.652, 1.176, 22.652], [8.318, 8.904, 18.281], [5.371, 8.406, 18.913], [6.906, 10.268, 23.134], [2.139, 3.889, 20.013], [10.318, 10.234, 21.059], [3.552, 7.628, 20.852], [8.656, 2.43, 24.235], [5.694, 5.954, 18.995], [0.978, 2.29, 20.024], [6.91, 1.136, 24.609], [3.85, 2.63, 20.139], [8.637, 3.972, 19.508], [1.67, 7.13, 20.58], [7.822, 6.937, 14.692], [1.934, 10.049, 13.932], [3.74, 6.272, 14.251], [0.059, 10.28, 18.39], [0.781, 1.218, 16.214], [7.95, 5.265, 13.192], [6.109, 3.432, 18.111], [9.436, 7.472, 15.94], [4.163, 2.168, 16.698], [7.357, 2.682, 13.647], [8.467, 0.946, 19.43], [1.904, 8.754, 19.355], [10.385, 7.914, 17.75], [0.559, 3.483, 15.098], [8.587, 0.659, 16.753], [2.574, 4.259, 13.125], [4.161, 9.755, 16.156]]}, "structure_after_r2SCAN": {"cell_angstrom": [10.5, 10.5, 30.0], "elements": "O O O O O O Si Si O Si Si O Si Si O O O Si O O O O O Si O Si O O O O O O Si O O Si Si Si O Si O O O O Si O O O Si O O Si Si Si O Si O O O Si O Si O O O Si O O O Si O O O Hf O Hf O O Hf O O O O O Hf Hf O O O O O O Hf O Hf O O O O Hf O O O O O O Hf Hf Hf Hf O O Hf O O O Hf Hf O O O Hf O O O Hf Hf Hf O Hf O O O Hf Hf O O Hf O O O O O Hf Dy Ba Ba O O O O O Ba Ba O O Dy Ba Ba O O", "tags": "01001011010111000000111110000110010111011001010100001110001000111111111121122112221212221211211211112221111212112222212221212222212112111211211111111111111111111", "positions_angstrom": [[6.141, 8.973, 7.635], [1.89, 5.917, 16.212], [9.391, 1.949, 9.395], [10.166, 5.298, 6.589], [0.974, 7.706, 10.144], [6.963, 2.756, 8.748], [8.352, 3.216, 9.494], [6.322, 8.752, 12.761], [1.742, 6.793, 5.817], [4.357, 8.672, 10.823], [8.683, 5.002, 7.195], [8.867, 0.239, 11.452], [2.982, 5.887, 17.421], [1.588, -0.019, 16.857], [5.403, 3.307, 6.79], [3.148, 7.397, 7.994], [1.824, 9.548, 8.318], [3.17, 6.574, 6.589], [3.683, 3.306, 8.768], [4.172, 9.455, 9.384], [5.885, 9.093, 11.262], [9.611, 0.12, 13.879], [9.437, 6.321, 11.143], [3.504, 3.593, 10.4], [4.468, 7.066, 10.506], [0.199, 6.823, 6.339], [8.494, 9.266, 6.911], [4.538, 7.1, 5.861], [6.724, 8.22, 5.34], [3.498, 2.454, 11.598], [1.272, 6.32, 12.347], [7.877, 6.436, 6.974], [0.592, 8.653, 8.905], [2.11, 4.43, 10.623], [10.077, 9.801, 9.389], [9.027, 0.401, 9.848], [0.232, 7.227, 11.489], [6.07, 9.93, 15.35], [7.638, 0.006, 9.149], [8.171, 5.35, 11.523], [5.957, 9.997, 13.711], [3.407, 5.007, 6.841], [8.854, 4.558, 8.769], [0.493, 3.755, 12.742], [5.357, 8.448, 6.278], [3.445, 4.331, 17.812], [4.016, 9.436, 6.62], [5.359, 3.172, 13.642], [8.147, 7.855, 6.129], [7.968, 3.675, 6.51], [6.979, 1.038, 6.802], [7.304, 10.127, 7.623], [3.821, 3.102, 13.165], [5.4, 5.796, 10.231], [5.842, 7.395, 13.448], [4.506, 4.257, 7.756], [0.11, 7.644, 7.741], [5.345, 5.358, 8.67], [6.972, 8.67, 15.941], [3.329, 9.028, 8.069], [9.567, 7.525, 5.361], [6.842, 2.643, 7.138], [8.195, 3.746, 11.018], [7.974, 8.642, 12.866], [3.347, 8.915, 12.04], [9.218, 9.68, 12.682], [4.775, 4.479, 10.924], [1.837, 9.082, 16.059], [6.913, 6.03, 10.744], [1.621, 4.694, 12.173], [10.424, 8.626, 12.293], [2.944, 2.25, 14.224], [11.027, 3.429, 24.324], [4.196, 9.148, 17.81], [7.981, 7.569, 20.054], [11.025, 10.119, 22.798], [5.776, 9.001, 22.511], [7.544, 5.019, 20.76], [5.917, 7.189, 20.389], [5.775, 6.279, 22.312], [5.776, 3.749, 22.502], [7.524, 3.43, 24.321], [7.098, 2.408, 20.409], [9.275, 9.004, 22.506], [5.702, 0.833, 20.084], [7.526, 4.868, 22.792], [11.028, 6.235, 24.264], [11.023, 0.986, 24.275], [2.103, 6.037, 18.834], [2.275, 8.999, 22.507], [10.589, 7.627, 19.965], [4.094, 4.877, 20.677], [2.275, 7.527, 23.895], [3.948, -0.038, 20.648], [5.897, 4.011, 19.74], [9.276, 3.754, 22.509], [9.103, 6.147, 18.081], [2.916, 0.445, 17.744], [8.905, 3.313, 15.926], [7.374, 7.464, 17.685], [5.783, 1.028, 22.314], [9.276, 6.282, 22.309], [4.023, 8.675, 24.326], [7.394, 10.111, 20.698], [5.451, 0.274, 18.263], [6.662, 0.882, 15.652], [8.164, 4.367, 17.328], [2.276, 2.28, 23.9], [9.373, 5.87, 20.085], [5.775, 7.528, 23.898], [0.706, 4.97, 20.681], [3.977, 7.116, 17.184], [11.028, 4.866, 22.792], [4.026, 6.233, 24.267], [2.28, 6.276, 22.309], [11.024, 8.677, 24.322], [4.026, 10.114, 22.797], [9.208, 9.336, 19.844], [7.525, 6.236, 24.266], [7.526, 8.678, 24.324], [9.277, 1.034, 22.314], [2.086, 0.328, 19.753], [2.278, 3.747, 22.505], [7.191, 5.888, 16.364], [4.027, 3.427, 24.322], [4.027, 4.865, 22.792], [9.275, 7.532, 23.894], [5.777, 2.282, 23.896], [4.028, 0.985, 24.267], [9.053, 2.292, 20.373], [2.272, 1.027, 22.317], [8.873, 8.804, 17.946], [5.865, 8.377, 18.693], [7.526, 10.12, 22.799], [2.608, 3.922, 19.687], [10.988, 10.133, 20.733], [4.069, 7.65, 20.749], [9.276, 2.281, 23.901], [6.075, 5.885, 18.915], [1.526, 2.276, 19.654], [7.53, 0.987, 24.274], [4.429, 2.558, 19.712], [9.232, 3.835, 19.125], [2.155, 7.312, 20.383], [7.844, 6.833, 14.518], [1.86, 10.707, 13.385], [3.322, 7.315, 14.191], [0.588, 10.103, 18.089], [1.06, 1.152, 15.924], [8.06, 5.21, 13.1], [6.559, 3.42, 17.949], [9.651, 7.334, 15.508], [4.641, 2.222, 16.494], [7.715, 2.495, 13.516], [9.092, 0.854, 19.193], [2.542, 8.788, 19.079], [10.807, 7.702, 17.14], [0.939, 3.682, 15.238], [8.994, 0.588, 16.548], [3.007, 4.608, 13.126], [4.55, 9.654, 15.862]]}, "notes_on_the_results": {"known_limit": "Where our DFT code holds a lanthanide's 4f shell in the core, it uses pslibrary's PAW files with an added f projector. That projector was set by agreement with VASP, so a repeat in VASP isn't wholly independent. "}, "run_times": ["melt and quench of 2 cells with the learned potential PET-MAD, 64 runs (161 atoms): 2,192 to 5,043 s each on 4 vCPUs (AMD EPYC, Intel Xeon).", "r²SCAN relaxation in our DFT code, 128 runs (161 atoms): 113 to 1,314 s each on 16 vCPUs (AMD EPYC, Intel Xeon).", "HSE06 single point in our DFT code, 4 runs (161 atoms): 537 to 1,134 s each on 16 vCPUs (AMD EPYC, Intel Xeon)."]}